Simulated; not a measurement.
{"formula": "LaNbO4", "space_group": "C2/c", "property": "point defect", "of": {"defect": "Mg on La's site"}, "method": {"name": "HSE06 supercell at one k-point, with the atoms held where r²SCAN left them after a search in PBEsol, and corrected for its size", "program": "VASP 6.6.1, with our DFT code for the band gap and the permittivities, and pydefect 0.10.1 for the correction", "known_error": "Only two deep acceptors' levels were checked, which were 0.06 and 0.13 eV deeper than measured."}, "notes": ["Charges from +3 to −1 were calculated, in a supercell of 60 atoms whose images lie 10.3 Å apart. There, at one mean-value k-point, away from Γ, VASP relaxed 16 defect structures with PBEsol, and then, with r²SCAN, the best at each charge that the defect held. A relaxation stops, often at its first step in the second functional, once it is predicted to gain under 4 meV more in the first or 8 meV in the second, and that gain is counted. One that runs out of steps may have up to 50 meV left. The size correction (after Kumagai and Oba) uses a static permittivity of 14 to 41 by axis.", "The remaining notes are on the crystal's structure and ground state.", "In a wide-gap oxide of Ti, V, Nb, Ta, Mo or W, the gap in r²SCAN is typically 0 to 15% below the measured edge of absorption, by our tests."], "caution": "Some of these results are doubtful; see the notes after them.", "values": {"host_band_gap_eV": 5.37, "stable_charges": null, "transition_levels": [{"charges": "+3/+2", "above_valence_band_eV": 0.44, "below_conduction_band_eV": 4.92}, {"charges": "+2/-1", "above_valence_band_eV": null, "below_conduction_band_eV": null}]}, "structure": {"cell": {"a": 7.401, "b": 11.563, "c": 5.241, "beta": 131.53}, "sites": [["La", "4e", 0, 0.1287, 0.25], ["Nb", "4e", 0, 0.6069, 0.25], ["O", "8f", 0.1497, 0.2949, 0.6602], ["O", "8f", 0.2386, 0.4665, 0.179]], "relaxed_in": "r²SCAN", "starting_structure": "a measured one from the Crystallography Open Database"}, "ground_state": {"method": "r²SCAN", "program": "our DFT code", "energy_above_hull_meV_per_atom": 0, "magnetic_order": "none"}, "notes_on_the_results": {"notes": ["VASP then ran HSE06 on five of the defect's structures and on the perfect cell, with the atoms held. Those are the states that were stable in r²SCAN or might become so, and the hybrid hasn't tested any other charge. The valence-band top is the perfect cell's highest level, moved by r²SCAN's step from its k-point to the true top, and the gap of 5.4 eV is HSE06's by our DFT code.", "The study in r²SCAN has these doubts. The closed shell at a charge of +1 came out unstable beside a stable open one, from whose structure it wasn't started. So a lower form or spin of it may have been missed, and its energy and levels aren't settled. The hybrid ran only on its structures, so a level beside a charge of +1 isn't settled here either.", "As the Fermi level rises through the gap, the defect's charge seems to go from +3 to +2, then −1. (+3/+2) lies 0.44 eV above the valence-band top and 4.92 eV below the conduction-band bottom. (+2/−1) isn't settled, and came out 1.36 eV above the valence-band top and 4.01 eV below the conduction-band bottom. It takes more than one electron at once (negative U), and there the charge +1 lies 0.56 eV higher and 0 lies 0.60 eV higher.", "Counting from the valence-band top, the study from r²SCAN's energies, in the same gap, has (+3/+2) at 0.45 eV; (+2/−1) at 1.25 eV. Not all of that study's levels are settled.", "At a charge of −1, it has 5 O at 2.09 to 2.67 Å, where La had 8 O at 2.47 to 2.54 Å (of which 3 O are now 2.76 to 3.07 Å away), and lies 0.5 Å off the site. At a charge of +2, with one unpaired electron and 93% of the atoms' spin on two O, it has 6 O at 2.04 to 2.62 Å, where La had 8 O at 2.47 to 2.54 Å (of which 2 O are now 2.80 to 3.06 Å away), and lies 0.6 Å off the site, and one O atom has moved 1.4 Å towards the defect's site. At a charge of +3, it has 6 O at 2.01 to 2.52 Å, where La had 8 O at 2.47 to 2.54 Å (of which 2 O are now 2.76 to 2.91 Å away), and lies 0.6 Å off the site, and one O atom has moved 1.8 Å off its site.", "At a charge of +2, HSE06 leaves a force of 1.9 eV/Å, net of any in the perfect cell, on an atom, so that state might gain up to some tenths of an eV by relaxing.", "Places off the site weren't searched at a charge of −1, and so small an ion may lie lower at one. This Mg has no valence electron left to give once the defect's charge is −1, so at +3 the further holes are on the host's atoms, some of which may have formed a new bond. Only the nearest neighbours are listed, so longer bonds may be left out.", "In the study in r²SCAN, the last hole at a charge of +3 is bound hardly more deeply, if at all, than one that traps itself in the perfect crystal, which gains 0.47 eV with its self-interaction avoided. So it may belong or pass to the host, and that charge may not be stable. In such a compound of Nb, HSE06's gap may be too wide as well as too narrow, and the levels' depths err with it."]}, "run_times": {"this_property": ["Our DFT code, r²SCAN single point (12 atoms, 60 k-points): 9 s on 4 vCPUs (AMD EPYC).", "Our DFT code, HSE06 single point with band energies (12 atoms, 32 k-points, bands at 6 k-points): 83 s on 16 vCPUs (AMD EPYC).", "Our DFT code, r²SCAN single point with band energies (12 atoms, 128 k-points, bands at 4 k-points): 12 s on 4 vCPUs (AMD EPYC).", "Our DFT code, r²SCAN DFPT Γ-point phonons, permittivity and Born charges with their ground state (12 atoms, 60 k-points, further k-points of its own for the field's response): 13 s on 16 vCPUs (AMD EPYC).", "Our DFT code, r²SCAN DFPT Γ-point phonons with their ground state (12 atoms, 224 k-points): 48 s on 16 vCPUs (Intel Xeon).", "pydefect, finite-size charge corrections, 30 runs: 1 to 3 s each on 4 vCPUs, summing to 64 s.", "Its runs, timed or not, include those on the perfect crystal, and the semilocal search for the defect's structures."]}}